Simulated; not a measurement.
{"step": "W(C6H6)* → W* + C6H6*", "abbreviations": {"C6H6": "benzene, C6H6"}, "face": "tetragonal WSi₂(112)", "about": "Part of a network of reactions for the thermal atomic layer deposition of WSi2 on itself. The slab was cut from the crystal at rev-vdW-DF2's lattice (a = 3.226, c = 7.858 Å), and is 8.4 Å thick, with its lowest 57% of atoms held and Si outermost. In rev-vdW-DF2 it had the lowest surface energy of 19 endings of 9 low-index faces that aren't polar, each in its smallest cell, at chemical potentials midway between those of the film's equilibria with its two neighbouring solids. In rev-vdW-DF2's tests of this slab with Cl, CO and an adatom, a finer k-mesh than the energies' moved an energy of adsorption by up to 0.005 eV (0.3%), a wider cell (where the site was the same) by 0.04 eV (2.4%), and more held layers by 0.09 eV (5.5%), where the percentages are of those energies' mean size. Its outer atoms shift off their symmetric places, in patterns that lie within 0.02 eV a cell of one another. The film is taken to be this form of the crystal, though it may grow in another, or be amorphous.", "method": "Plane-wave PAW DFT in our DFT code. rev-vdW-DF2 made the structures and vibrations, from starts that learned potentials proposed, and r²SCAN+rVV10, optB88-vdW and RPBE are single points on those structures. optB88-vdW is close kin to rev-vdW-DF2, so their agreement shows little, and RPBE has no dispersion, so it binds large fragments too weakly. A star marks what is adsorbed. Each fragment is alone in its cell on a clean face, where a film that grows is crowded and rough. Energies are electronic, with no zero-point energy unless they say so. The slab is W24Si60, with its lowest 48 atoms held, in a cell of 1.24 nm² by 25 Å, with a dipole correction. Its k-mesh is 2×2 shifted for structures and 3×3 for energies, which are extrapolated from a Gaussian smearing of 0.2 eV. Each energy had a search for lower electronic states. rev-vdW-DF2's also tested for a magnet, and the other methods have spin only where it found one. Wavenumbers are with the slab held still, so by the reduced mass the stretch of a bond to one of its atoms is too low, by up to about half where that atom is much the lighter. Reactants and products are each at their lowest found, and apart, from runs that aren't among those timed here. Atoms count as bonded within 1.22 times the sum of their covalent radii plus 0.1 Å, and hollows of different stacking aren't told apart.", "search": "The learned potential PET-MAD began 64 scans, and refined the lowest. Another learned potential climbed from 32 copies of the lowest tops. DFT tried 1 of the lowest paths, and a lower one may exist. Moves between sites and conformers are taken to be faster than the step. One calculator jumped between all these structures, which is the likely cause of any warning on its trajectory's energy.", "known_errors": ["Against 15 barriers of small molecules on Ru, Rh, Ir and NiAl, derived from measurements (three are those of functionals that match molecular beams, one of them RPBE), the mean absolute error was 0.41 eV (46% of the mean size) in rev-vdW-DF2, 0.50 (55%) in r²SCAN+rVV10, 0.35 (39%) in optB88-vdW and 0.16 (18%) in RPBE. On average rev-vdW-DF2 put the 7 from the gas 0.56 eV (77%) too low, the 5 splittings on the surface 0.29 eV (31%) too low and the 3 recombinations 0.28 eV (22%) too high. In rev-vdW-DF2, 29 differences between them of over 0.2 eV (0.87 on average) were 58% off, and 86% had the right sign. So rev-vdW-DF2 missed our pass mark (0.2 eV and 25%, with differences under 50% off and 85% right in sign). RPBE met it. Trends between faces are barely tested. No measured case had a halogen, a precursor or a large ligand, or was on Mo or a silicide.", "In all 26 whole reactions that were checked against tabulated enthalpies (of metal halides, carbonyls and RuO₄), all four methods put the way from the gaseous precursor to the film too far uphill, by a mean 1.6 to 1.9 eV a molecule (47% to 57% of the mean size). Their spread doesn't show this error, and how it's shared among the steps is unknown.", "A random 162 steps were searched again on PET-MAD alone, about three times as hard and from another seed. In rev-vdW-DF2 its top was over 0.1 eV lower (about 14% of a typical barrier) in 24, and that much higher in 11. Only 10 of the lower ones were converged saddles that lead to the products, and those were at most 0.5 eV lower.", "As a test of the program alone, VASP made r²SCAN+rVV10 single points on the same structures for 1099 steps of smaller fragments without spin. Its barriers differed from our DFT code's by a mean 0.004 eV (0.6% of their mean size), and by at most 0.03."], "outcome": "On the lowest proposed path DFT couldn't converge this step's saddle, so the barrier is only an estimate, which may be too high or too low. The top is no stationary point: DFT relaxed it with its reacting coordinates held where PET-MAD's path was highest, and with springs on any other bond within the adsorbate that was about to part. ", "reaction_energy_eV": {"rev-vdW-DF2": 1.78, "r²SCAN+rVV10": 1.95, "optB88-vdW": 1.61, "RPBE": 1.73, "range": "0.34 eV, 19% of their mean size (0.34 eV without RPBE)", "signs": "agree"}, "in_rev-vdW-DF2": {"apart": {"W(C6H6)*": "W to 5 Si and 2 W", "W*": "W to 5 Si and 2 W", "C6H6*": "C to 1 Si (×2)"}, "at_the_top": {"bonds_to_the_slab_Å": {"W1–Si(s)": [2.44, 2.45, 2.48, 2.49, 2.52], "W1–W(s)": [3.13, 3.2]}, "own_bonds_Å": {"C2–C4": 1.4, "C4–C6": 1.4, "C6–C8": 1.4, "C8–C10": 1.4, "C2–C12": 1.4, "C10–C12": 1.4}, "bader_charge_e": -0.08, "bader_charges_e": {"W1": -0.07, "C2": -0.03, "C4": -0.03, "C6": -0.02, "C8": -0.03, "C10": -0.03, "C12": -0.02}, "work_function_eV": {"clean": 4.63, "with_it": 4.29}, "d_band_centre_of_the_bonded_atoms_when_clean_eV": -0.31, "largest_move_of_a_slab_atom_Å": 0.3, "wavenumbers_cm-1": "11i 25 35 62 72 92 119 138 159 392 399 600 602 670 698 831 836 951 952 980 989 998 1030 1035 1143 1162 1163 1336 1339 1464 1467 1580 1580 3053 3066 3072 3080 3087 3093"}}, "run_times": ["a search for a fragment's poses with the learned potential PET-MAD (97 atoms): 604 s on 16 vCPUs (AMD EPYC).", "a search for a step's saddles with the learned potential PET-MAD (97 atoms): 2,274 s on 16 vCPUs (Intel Xeon).", "rev-vdW-DF2 search for a saddle and its ends in our DFT code, with the learned potential PET-MAD choosing the steps (97 atoms): 2,818 s on 16 vCPUs (Intel Xeon).", "rev-vdW-DF2 relaxation of a slab in our DFT code (84 atoms): 26 s on 16 vCPUs (AMD EPYC).", "rev-vdW-DF2 single point on a slab in our DFT code, with a search for lower electronic states, 3 runs (84 to 97 atoms): 16 to 418 s each on 16 vCPUs (AMD EPYC).", "r²SCAN+rVV10 single point on a slab in our DFT code, with a search for lower electronic states, 2 runs (84 to 97 atoms): 82 to 105 s each on 16 vCPUs (AMD EPYC).", "optB88-vdW single point on a slab in our DFT code, with a search for lower electronic states, 2 runs (84 to 97 atoms): 29 to 94 s each on 16 vCPUs (AMD EPYC, Intel Xeon).", "RPBE single point on a slab in our DFT code, with a search for lower electronic states, 2 runs (84 to 97 atoms): 19 to 136 s each on 16 vCPUs (AMD EPYC, Intel Xeon).", "searches for saddles and their ends with a learned potential, and not DFT (97 atoms): 24 s on one shared H100.", "rev-vdW-DF2 force constants of an adsorbate by finite differences in our DFT code, 3 runs (97 atoms): 288 to 521 s each on 16 vCPUs (AMD EPYC)."]}